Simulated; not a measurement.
{"property": "core-level binding energies and their shifts (XPS)", "surface": "W(110), with half a layer of O in threefold hollows (2×1)", "species": "What this step leaves on the surface.", "step": "Dissociative adsorption, on W(110), with half a layer of O in threefold hollows (2×1): SiH₃(NiPr₂) dissociates at its bond to NiPr₂", "equation": "SiH₃(NiPr₂) → SiH₃* + NiPr₂*", "notation": "A star marks what is bound to the surface. NiPr₂ is diisopropylamido.", "molecules": ["SiH₃(NiPr₂), (diisopropylamino)silane (DIPAS)"], "structure_from": "r²SCAN+rVV10 in our DFT code relaxed it, after a search with a learned potential. In that functional the step's energy is -1.58 eV, where a negative one is downhill. That doesn't show that the step occurs, and the product may have lower forms.", "series": ["Core levels after a step on several surfaces: SiH₃(NiPr₂) dissociates at its bond to NiPr₂, changing the surface"], "slab": "The slab was cut from the bulk crystal, with 4 atomic layers. The lowest 2 are held at the bulk's places. Here its cell has 64 W, 8 O, Si, 17 H, 6 C and N in all, on 1.13 nm², which makes 0.88 of the added species per nm².", "definition": "A binding energy is the energy that takes one electron out of that atom's core shell, with the other electrons relaxed and the nuclei held, as in the main line of an X-ray photoelectron spectrum (XPS). It counts from the Fermi level. For a shift from a gas, the clean face's work function is added. A shift is this line less the other, so that a positive one is a higher binding energy. Its initial-state part is the change in the depth of the shell's Kohn–Sham level without a hole, and its final-state part is the rest, which is negative where the hole is better screened. Satellites, multiplets and vibrations are left out.", "method": "Plane-wave PAW DFT in VASP 6.6.1, in r²SCAN, RPBE and PBEsol, all on that one structure, with a cutoff of 450 eV, real-space projectors, Gaussian smearing of 0.15 eV, a Γ-centred 3×3 mesh, and the Coulomb kernel cut off across the vacuum. The PAW files are W_sv_GW, O, Si_GW, H, C and N_GW. Each energy is the difference of two self-consistent total energies, with and without the hole (ΔSCF). The hole is spherical and has no spin, and the rest of the core is frozen. The runs have no spin. The electron goes to the Fermi level. Our own classical correction, for a charge and its mirror image with the calculated dipole, takes out the repulsion of the hole's periodic images. Charges are Bader's, from critic2, and count the hole's own. They're only a rough guide to a shift, since a hole makes its atom's basin swell, and the border between two atoms of one element moves easily. So a species' gain of Bader electrons overstates what the hole draws from the slab, most of all where its atom is bonded to the surface. A bond here is a distance within about 0.4 Å of the sum of two covalent radii. For H that is 0.3 Å, so a line's fragment may be named without an H that bridges to the surface.", "scale": "The calculation gives only differences, so each functional is made to match one measured line of each element, which no shift depends on: Si 2p3/2 at 107.1 eV in SiH4 gas (our estimate from the 107.3 eV that Ozaki et al., 2016 give for Si 2p, which we take for the doublet's centre); N 1s at 405.52 eV in NH3 gas (as given by Jana and Herbert, 2023); C 1s at 290.84 eV in CH4 gas (as given by Wang and Chong, 2025); W 4f7/2 at 31.4 eV from the Fermi level in tungsten (as given by the X-Ray Data Booklet).", "known_errors": "Our lab check was on faces of metals, clean and with atoms or small molecules. r²SCAN missed 19 measured shifts of the substrate's own top atoms by 0.07 eV on average, or 20% of their mean size (RPBE by 0.06 eV and PBEsol by 0.06 eV), and by 0.1 at most, and had the right sign in 15 of the 15 of 0.2 eV or more. It missed 34 binding energies by 0.20 eV on average, or 0.05% (RPBE by 0.26 eV and PBEsol by 0.27 eV), and by 0.7 at most. In a change of those from one species or surface to another it missed by 0.29 eV, or 23% of the changes' mean size. That met our own marks. It had no case like this one, with such a species on this sort of substrate, so these values' errors may be larger. On the molecules by which we chose the PAW files, r²SCAN's shifts differed on average from those of all-electron PySCF, whose whole core relaxes, by 0.18 eV for Si (7%; 6 molecules; 0.11 eV in the final-state part alone), 0.04 eV for N (1%; 8 molecules; 0.02 eV in the final-state part alone), 0.05 eV for C (1%; 10 molecules; 0.03 eV in the final-state part alone) and 0.07 eV for W (1%; 4 molecules; 0.03 eV in the final-state part alone). In tests on Al, Cu or Ru, a line moved by 0.02 eV on average and 0.07 at most with the holes twice as far apart, at the same coverage (6 holes, in PBEsol); by 0.01 eV on average and 0.02 at most with a finer k-mesh (6 holes, in PBEsol); by 0.04 eV on average and 0.14 at most with a cutoff of 600 eV and exact projectors (6 holes, in r²SCAN). At the top of a tall species the holes' distance moved one by 0.11 eV. No thicker slab of a metal was tested. No shift of a surface species from a free molecule was checked against measurements, and such a one also has the error of the face's vacuum level. The lines are for this coverage, and include the field of the species in the other cells. In three PBEsol tests outside metals, a quarter of the coverage moved a line by 0.14 to 0.37 eV, or 14 to 27% of the species' change to the vacuum level. A line also depends on its structure: bonds 0.02 Å shorter moved one molecule's Hf 4f by 0.22 eV.", "not_calculated": "The lines of 2 further sorts of atom in or beside the species.", "substrate": {"about": "Its own lines are of a hole in a supercell of 64 atoms of the bulk crystal, at the slab's calculated lattice. The scales' crystals have lattices of their own, so even a pure metal's line can differ a little from the one that sets its scale.", "binding_energy_eV": {"W 4f7/2": {"r²SCAN": 31.39, "RPBE": 31.39, "PBEsol": 31.39}}, "clean_face's_work_function_eV": {"r²SCAN": 5.08, "RPBE": 4.87, "PBEsol": 5.15}, "work_function_with_the_species_in_r²SCAN_eV": 4.38}, "lines": [{"line": "Si 2p3/2", "atom": "Si1", "which_is": "Si in SiH3, bonded to 3 H, and to 3 W of the surface", "atoms_like_it_with_itself": 1, "bond_lengths_ang": {"H": [1.49, 1.49, 1.64], "surface W": [2.61, 2.62, 3.08]}, "height_over_the_clean_face's_outermost_heavy_atom_ang": 1.0, "binding_energy_eV": {"r²SCAN": 99.41, "RPBE": 99.5, "PBEsol": 99.53}, "shifts": [{"from": "free SiH3(NiPr2)'s Si bonded to 3 H and N", "eV": {"r²SCAN": -1.91, "RPBE": -1.97, "PBEsol": -1.71}, "initial-state_part_in_r²SCAN_eV": 1.22, "final-state_part_in_r²SCAN_eV": -3.13}], "in_r²SCAN": {"bader_charge_without_and_with_the_hole_e": [1.61, 0.72], "species'_gain_of_bader_electrons_with_the_hole": 0.98, "correction_for_the_hole's_images_already_included_eV": 0.0}}, {"line": "N 1s", "atom": "N2", "which_is": "N in C6H14N, bonded to 2 C, and to 2 W of the surface", "atoms_like_it_with_itself": 1, "bond_lengths_ang": {"C": [1.5, 1.51], "surface W": [2.22, 2.3]}, "height_over_the_clean_face's_outermost_heavy_atom_ang": 0.8, "binding_energy_eV": {"r²SCAN": 397.9, "RPBE": 398.01, "PBEsol": 398.18}, "shifts": [{"from": "free SiH3(NiPr2)'s N bonded to 2 C and Si", "eV": {"r²SCAN": -0.65, "RPBE": -0.71, "PBEsol": -0.48}, "initial-state_part_in_r²SCAN_eV": 2.25, "final-state_part_in_r²SCAN_eV": -2.9}], "in_r²SCAN": {"bader_charge_without_and_with_the_hole_e": [-1.16, -1.15], "species'_gain_of_bader_electrons_with_the_hole": 0.63, "correction_for_the_hole's_images_already_included_eV": -0.02}}, {"line": "C 1s", "atom": "C3", "which_is": "C in C6H14N, bonded to H, N and 2 C", "atoms_like_it_with_itself": 1, "bond_lengths_ang": {"H": [1.1], "N": [1.51], "C": [1.53, 1.53]}, "height_over_the_clean_face's_outermost_heavy_atom_ang": 1.8, "binding_energy_eV": {"r²SCAN": 284.95, "RPBE": 284.99, "PBEsol": 285.03}, "shifts": [{"from": "free SiH3(NiPr2)'s C bonded to H, N and 2 C", "eV": {"r²SCAN": -1.33, "RPBE": -1.42, "PBEsol": -1.25}, "initial-state_part_in_r²SCAN_eV": 0.94, "final-state_part_in_r²SCAN_eV": -2.27}], "in_r²SCAN": {"bader_charge_without_and_with_the_hole_e": [0.34, -0.73], "species'_gain_of_bader_electrons_with_the_hole": 0.54, "correction_for_the_hole's_images_already_included_eV": -0.05}}, {"line": "C 1s", "atom": "C4", "which_is": "C in C6H14N, bonded to H, N and 2 C", "atoms_like_it_with_itself": 1, "bond_lengths_ang": {"H": [1.13], "N": [1.5], "C": [1.53, 1.54]}, "height_over_the_clean_face's_outermost_heavy_atom_ang": 1.6, "binding_energy_eV": {"r²SCAN": 285.14, "RPBE": 285.16, "PBEsol": 285.22}, "shifts": [{"from": "free SiH3(NiPr2)'s C bonded to H, N and 2 C", "eV": {"r²SCAN": -1.13, "RPBE": -1.25, "PBEsol": -1.07}, "initial-state_part_in_r²SCAN_eV": 1.51, "final-state_part_in_r²SCAN_eV": -2.64}], "in_r²SCAN": {"bader_charge_without_and_with_the_hole_e": [0.35, -0.7], "species'_gain_of_bader_electrons_with_the_hole": 0.56, "correction_for_the_hole's_images_already_included_eV": -0.03}}, {"line": "C 1s", "atom": "C5", "which_is": "C in C6H14N, bonded to 3 H and C", "atoms_like_it_with_itself": 4, "bond_lengths_ang": {"H": [1.09, 1.09, 1.09], "C": [1.53]}, "height_over_the_clean_face's_outermost_heavy_atom_ang": 2.7, "binding_energy_eV": {"r²SCAN": 284.29, "RPBE": 284.4, "PBEsol": 284.34}, "shifts": [{"from": "free SiH3(NiPr2)'s C bonded to 3 H and C", "eV": {"r²SCAN": -0.93, "RPBE": -0.99, "PBEsol": -0.84}, "initial-state_part_in_r²SCAN_eV": 0.73, "final-state_part_in_r²SCAN_eV": -1.66}], "in_r²SCAN": {"bader_charge_without_and_with_the_hole_e": [0.01, -1.1], "species'_gain_of_bader_electrons_with_the_hole": 0.45, "range_of_the_like_atoms'_initial-state_shifts_from_this_one_eV": [0.0, 0.11], "correction_for_the_hole's_images_already_included_eV": -0.16}}, {"line": "W 4f7/2", "atom": "W6", "which_is": "surface W bonded to H, O and 10 W, and to Si of the species", "atoms_like_it_with_itself": 1, "bond_lengths_ang": {"H": [1.89], "O": [2.18], "W": "2.66 to 3.24", "species Si": [2.61]}, "height_over_the_clean_face's_outermost_heavy_atom_ang": -1.1, "binding_energy_eV": {"r²SCAN": 31.5, "RPBE": 31.49, "PBEsol": 31.48}, "shifts": [{"from": "the substrate's own line", "eV": {"r²SCAN": 0.11, "RPBE": 0.1, "PBEsol": 0.09}, "initial-state_part_in_r²SCAN_eV": 0.22, "final-state_part_in_r²SCAN_eV": -0.11}], "in_r²SCAN": {"bader_charge_without_and_with_the_hole_e": [0.49, -0.1], "correction_for_the_hole's_images_already_included_eV": 0.0}}, {"line": "W 4f7/2", "atom": "W7", "which_is": "surface W bonded to H, O and 10 W", "atoms_like_it_with_itself": 1, "bond_lengths_ang": {"H": [2.06], "O": [2.08], "W": "2.65 to 3.19"}, "height_over_the_clean_face's_outermost_heavy_atom_ang": -1.2, "binding_energy_eV": {"r²SCAN": 31.43, "RPBE": 31.42, "PBEsol": 31.42}, "shifts": [{"from": "the substrate's own line", "eV": {"r²SCAN": 0.04, "RPBE": 0.03, "PBEsol": 0.03}, "initial-state_part_in_r²SCAN_eV": 0.18, "final-state_part_in_r²SCAN_eV": -0.14}], "in_r²SCAN": {"bader_charge_without_and_with_the_hole_e": [0.41, -0.15], "correction_for_the_hole's_images_already_included_eV": 0.0}}, {"line": "W 4f7/2", "atom": "W8", "which_is": "surface W bonded to O and 10 W, and to Si of the species", "atoms_like_it_with_itself": 1, "bond_lengths_ang": {"O": [2.14], "W": "2.63 to 3.23", "species Si": [2.62]}, "height_over_the_clean_face's_outermost_heavy_atom_ang": -1.1, "binding_energy_eV": {"r²SCAN": 31.31, "RPBE": 31.31, "PBEsol": 31.31}, "shifts": [{"from": "the substrate's own line", "eV": {"r²SCAN": -0.08, "RPBE": -0.08, "PBEsol": -0.08}, "initial-state_part_in_r²SCAN_eV": 0.05, "final-state_part_in_r²SCAN_eV": -0.13}], "in_r²SCAN": {"bader_charge_without_and_with_the_hole_e": [0.36, -0.24], "correction_for_the_hole's_images_already_included_eV": 0.0}}, {"line": "W 4f7/2", "atom": "W9", "which_is": "surface W bonded to O and 10 W, and to N of the species", "atoms_like_it_with_itself": 1, "bond_lengths_ang": {"O": [2.06], "W": "2.58 to 3.32", "species N": [2.22]}, "height_over_the_clean_face's_outermost_heavy_atom_ang": -1.0, "binding_energy_eV": {"r²SCAN": 31.73, "RPBE": 31.7, "PBEsol": 31.69}, "shifts": [{"from": "the substrate's own line", "eV": {"r²SCAN": 0.34, "RPBE": 0.31, "PBEsol": 0.3}, "initial-state_part_in_r²SCAN_eV": 0.44, "final-state_part_in_r²SCAN_eV": -0.1}], "in_r²SCAN": {"bader_charge_without_and_with_the_hole_e": [0.7, 0.17], "correction_for_the_hole's_images_already_included_eV": 0.0}}], "agreement_of_the_functionals": {"shifts_whose_sign_they_agree_on": 6, "shifts_whose_sign_they_disagree_on": 0, "other_shifts_within_0.1_eV_of_zero_in_one_or_more": 3, "their_mean_span": "0.12 eV, or 16% of the shifts' mean size"}, "clean_face's_top_atoms'_binding_energies_in_r²SCAN_eV": ["W bonded to 2 O and 10 W, 1.1 Å deep: 31.77", "W bonded to O and 10 W, 1.2 Å deep: 31.50", "W bonded to 14 W, 3.4 Å deep: 31.40"], "structure": {"about": "In Å, with z along the outward normal. The atoms with lines are numbered, and the rest of the species and the slab's nearest atoms follow.", "cell_ang": [[10.951, 0.0, 0.0], [-3.65, 10.325, 0.0], [0.0, 0.0, 22.0]], "atoms": ["Si1 0.00 0.00 0.00", "N2 -2.12 4.19 -0.19", "C3 -2.03 3.02 0.75", "C4 -2.22 5.50 0.53", "C5 -3.22 2.81 1.69", "W6 0.94 -1.16 -2.14", "W7 -1.77 6.65 -2.23", "W8 0.04 1.46 -2.17", "W9 -0.87 4.00 -2.01", "H -1.25 -0.41 0.69", "H 0.58 -1.51 -0.31", "H 0.99 0.38 1.04", "C -0.72 2.93 1.54", "C -3.47 5.78 1.37", "C -1.00 5.96 1.33", "H -3.10 3.35 2.63", "H -4.16 3.09 1.22", "H -3.27 1.75 1.93", "H -2.01 2.15 0.09", "H -0.68 3.65 2.35", "H 0.16 3.06 0.91", "H -0.67 1.94 2.00", "H -2.35 6.26 -0.29", "H -3.57 6.86 1.47", "H -3.36 5.38 2.38", "H -4.38 5.39 0.93", "H -0.06 5.64 0.90", "H -1.01 7.05 1.36", "H -1.07 5.61 2.36", "O 0.67 4.91 -0.98", "O -0.27 7.48 -1.05", "O -4.96 4.89 -1.04", "O 1.60 2.35 -1.01", "O 2.58 -0.25 -1.02", "W -3.44 3.95 -2.05", "O -4.05 2.21 -1.03", "W -2.59 1.35 -2.17", "O -3.11 -0.32 -1.06", "W -4.42 6.52 -2.21", "W -1.72 -1.25 -2.23", "W -0.78 7.87 -4.40", "W -2.58 5.25 -4.40", "W -0.76 0.11 -4.42", "W 0.15 -2.47 -4.43", "W 1.06 2.73 -4.40", "W 1.97 0.13 -4.40", "W -1.68 2.70 -4.39", "W 2.90 1.37 -2.21", "W 1.99 3.95 -2.21", "W 1.09 6.51 -2.20", "W 0.14 5.27 -4.38", "W 3.83 -1.22 -2.21", "O -5.80 7.44 -1.05"]}, "run_times": ["the ground state of a slab in VASP, in PBEsol and then RPBE and then r²SCAN (97 atoms): 5,910 s on 16 vCPUs (Intel Xeon).", "a core hole of a slab in VASP, in PBEsol and then RPBE and then r²SCAN, 9 runs (97 atoms): 4,091 to 10,845 s each on 16 vCPUs (AMD EPYC, Intel Xeon)."]}